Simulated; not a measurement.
{"formula": "Cu2CdSiSe4", "space_group": "I-42m", "property": "surface energy and band edges", "of": {"face": "(0 0 1)", "termination": "half a plane of Cu, with 2 Se at 1.29 Å beneath it as cut"}, "method": {"name": "r²SCAN on a slab, with HSE06 for the band edges that are marked so", "program": "dft", "known_error": "In our tests on ten faces, ionisation energies were on average 0.4 eV off in HSE06 and 0.8 in r²SCAN, and up to 1.1 and 1.7 too low (MgO), and seven faces' affinities 0.3 and 0.4 eV off on average, and up to 0.9 and 1.2; the surface energy is untested."}, "notes": ["The cut leaves half of one plane on each side, and a face that ends in a whole plane can have very different values.", "The cut breaks 12.2 Cu–Se (2.41 Å) bonds per nm², for the two new faces together.", "The slab is bare and stoichiometric. A learned potential (PET-OMat) chose its cut and starting positions, from which r²SCAN relaxed it, with its middle held. A reconstruction may have been missed.", "The remaining notes are on the crystal's structure and ground state.", "r²SCAN puts Cu's and Ag's filled d levels too high, so such a compound's gap is typically 0.6 to 1.1 eV too narrow, and can close."], "caution": "Some of these results are doubtful; see the notes after them.", "values": {"surface_energy_J_per_m2": 0.3, "ionisation_energy_eV": 4.82, "electron_affinity_eV": 4.07, "ionisation_energy_hse06_eV": 5.36, "electron_affinity_hse06_eV": 3.84, "gap_at_face_eV": 0.75, "tensile_surface_stress_averaged_over_directions_N_per_m": 0.1, "outer_atoms_move_out_from_slab_middle_A": {"Cu": -1.16}}, "structure": {"cell": {"a": 5.733, "c": 10.897}, "sites": [["Cu", "4d", 0, 0.5, 0.25], ["Cd", "2a", 0, 0, 0], ["Si", "2b", 0, 0, 0.5], ["Se", "8i", 0.2229, 0.2229, 0.3687]], "relaxed_in": "r²SCAN", "starting_structure": "a calculated one from the Alexandria database", "slab": {"atoms": 32, "thickness_A": 21.8, "surface_cell": {"a": 5.73, "b": 5.73, "gamma": 90.0}}}, "ground_state": {"method": "r²SCAN", "program": "dft", "energy_above_hull_meV_per_atom": 0, "magnetic_order": "none"}, "notes_on_the_results": {"notes": ["Relaxing moves Cu atoms by up to 1.2 Å, so the values are of a face that has rearranged, and may no longer end as it was cut."]}, "run_times": {"this_property": ["The learned potential PET-OMat, first guess at the structure, which DFT may not use (8 atoms): 12 s on 4 vCPUs (AMD EPYC).", "The learned potential PET-OMat, screening and relaxations of candidate slabs, 3 runs (at most 128 atoms): from 88 s (1 face) to 5.0 min (13 faces) on 16 vCPUs (AMD EPYC), summing to 8.0 min.", "r²SCAN relaxation in a fixed cell, 6 runs (cell with vacuum): from 19 s (24 atoms, 16 k-points, 5 steps) to 93 s (48 atoms, 12 k-points, 6 steps) on 16 vCPUs (AMD EPYC), summing to 5.7 min.", "r²SCAN single point, 5 runs: from 21 s (24 atoms, 9 k-points, cell with vacuum) to 42 s (24 atoms, 25 k-points, cell with vacuum) on 4 vCPUs (AMD EPYC), summing to 2.3 min.", "r²SCAN single point, 12 runs: from 13 s (32 atoms, 6 k-points, cell with vacuum) to 6.1 min (96 atoms, 30 k-points, cell with vacuum) on 16 vCPUs (AMD EPYC), summing to 16 min.", "r²SCAN single point with band energies, 3 runs (cell with vacuum): from 52 s (32 atoms, 25 k-points, bands at 28 k-points) to 3.4 min (72 atoms, 10 k-points, bands at 18 k-points) on 16 vCPUs (AMD EPYC), summing to 5.7 min.", "r²SCAN single point with band energies, 2 runs (8 atoms, bands at 1 k-point): 7 s (75 k-points) and 9 s (5×5×5 k-mesh) on 4 vCPUs (AMD EPYC).", "HSE06 single point with band energies (8 atoms, 75 k-points, bands at 1 k-point): 13 s on 16 vCPUs (AMD EPYC).", "HSE06 single point, 3 runs (cell with vacuum): from 52 s (24 atoms, 9 k-points) to 6.5 min (48 atoms, 6 k-points) on 16 vCPUs (AMD EPYC), summing to 9.2 min.", "Together these used 12 vCPU-hours.", "These runs were for 4 cuts of its faces together."]}}